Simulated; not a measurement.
{"series": "Scattering at VSi2(0001), with one point defect in a cell", "what_changes": "the defect", "about": "These values are gathered from the members' own records, and the series may have further members that aren't given here. A pair of members is compared in the methods that have both. The methods disagree on it if two put it in opposite orders, each by more than any stated margin, and it's otherwise too close to tell if one is within that margin. Signs are counted likewise. A percentage is null where the mean size is within the margin. Agreement between methods doesn't show that they're right.", "quantities": [{"quantity": "drift_lost", "methods_and_checks": ["Plane-wave PAW DFT in the DFT code gave the probabilities with which the face reflects each Bloch state at the Fermi level of a half-infinite crystal into each other one. Boltzmann's equation then gave what that costs a current along the face, with the crystal's own band velocities and one mean free path for all states. Nothing is fitted. Structures were relaxed in r²SCAN (with rVV10 under a sheet), in cells about 1 nm wide, but for steps and ordered layers. A learned potential first relaxed any defects and roughness, and annealed or melted any cover that was laid at random, which may have ordered. All methods share those structures. Faces and their endings were chosen by their geometry, and not by their energies. drift_lost is 0 for a face that keeps every electron's velocity along it, and 1 for a diffuse one, and it passes 1 where electrons are turned back. One minus it is the specularity that gives a thick film the same resistivity under Fuchs' boundary condition on this crystal's own Fermi surface. That isn't the one that the free-electron formula would fit, nor the share that keeps its wavevector. The added resistivity times the thickness is for one such face on a film that is much thicker than the mean free path, and doesn't depend on that path. Both are means over the current's directions in the face, unless one is named. A point defect's cross-section is the rise in drift_lost over the flat bare face's, times the area for each defect. The atoms are frozen. Left out are roughness on scales beyond the cell, any conduction by surface states or by a covering layer itself, collisions while an electron lingers at the face, and a thin film's own quantised bands. This method missed its lab check. The main method differed from 14 measured rises in resistivity of thin single-crystal films, of 6 elemental metals, by a factor of 1.8 on average (all too low), with a guessed roughness or cover and the other face diffuse. In the one magnet it was over fourfold too low. It differed from 12 measured effects of covering or roughening a face by a factor of 2.0 on average, and on differences between one metal's covers did hardly better than predicting none. Nearly all of those measurements are from one laboratory. No compound has a firm check. Earlier calculations of scattering at faces missed too. For adsorbates in eight small cells, a cutoff of 570 eV, a thicker slab and a denser self-consistent mesh each moved drift_lost by at most 1.5%, four times the summed k-points by at most 3% (but one bare face's by 7%), and a deeper and finer relaxation by at most 6%. Cells 1.5 times as wide moved it by at most 3% for four rough faces and by +13% for an oxidised one, and raised four lone adsorbates' cross-sections by 0 to 23%. A smearing of 0.2 eV can itself change a face's reflections. Quantum wave packets, in tight-binding models fitted to DFT, were run on wide unrelaxed films 4 to 10 nm thick, with a lifetime of 15 fs. Their rise over the bulk's resistivity was the following multiple of this model's for the same finite film: 1.07 to 1.4 for rough Cu(111) and Cu(100), 1.4 to 1.6 for rough Rh(111), 1.6 to 2.4 for rough Mo(100), 0.8 to 0.9 for flat Cu(111), 1.2 to 1.3 for flat Rh(111), and 1.6 to 1.9 for flat Mo(100). On flat Cu(100) they gave a rise of 2 to 4%, where this model gives under 0.5%."], "members": [{"member": "flat and bare"}, {"member": "one adsorbed C in the cell"}, {"member": "one adsorbed Cl in the cell"}, {"member": "one adsorbed F in the cell"}, {"member": "one adsorbed H in the cell"}, {"member": "one adsorbed N in the cell"}, {"member": "one adsorbed O in the cell"}]}]}